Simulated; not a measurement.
{"formula": "Th2AlSi2", "space_group": "Immm", "property": "relaxed structure and formation energy", "method": {"name": "r²SCAN", "program": "our DFT code", "known_error": "On alloys and other crystals with few anions or none in our tests, it missed measured formation enthalpies by 0.05 eV per atom and volumes by 1.5% on average. Its competing phases and elements may have used any of our builds. Put on one zero, their energies agreed within 0.13 meV per atom in nine of ten, but about one magnetic run in fifty ended in another state."}, "notes": ["A learned potential took the relaxation's first steps, and DFT finished it. No distortion of lower symmetry was looked for, except any that an order of spins or orbitals brings, so the crystal may be unstable against one.", "The values with spin–orbit coupling rest on a further run, with no atom moved. All the others leave it out. In our tests on ThN and ThTe, the coupling raised the formation energy by 0.01 eV per atom in our DFT code, but by 0.06 and 0.03 in VASP.", "The hull is built from a list of measured and predicted phases of these elements, in the same method. Most of those were relaxed by a learned potential and then loosely by DFT, which in a few left the potential's cell as it was.", "In our tests the cohesive energies of Th to Cm missed by up to 1 eV per atom.", "The states at the Fermi level are averaged over about 0.1 eV.", "The formation energy is relative to fcc Th, fcc Al and diamond Si.", "Our list of phases has no other structure of this formula, so none was compared.", "Thorium has no stable isotope, so this crystal is radioactive."], "values": {"formation_energy_eV_per_atom": -0.661, "energy_above_hull_meV_per_atom": 0, "cohesive_energy_eV_per_atom": 5.62, "band_gap_eV": 0.0, "states_at_fermi_level_per_eV_per_atom": 0.5, "unenhanced_sommerfeld_coefficient_mJ_per_K2_per_mol_of_atoms": 1.19, "density_g_per_cm3": 8.13, "volume_Å3_per_atom": 22.34, "magnetic_order": "none", "formation_energy_with_spin_orbit_eV_per_atom": -0.67, "band_gap_with_spin_orbit_eV": 0.0, "states_at_fermi_level_with_spin_orbit_per_eV_per_atom": 0.49, "dimensions_of_bonding": 3, "is_polar": false, "nearest_neighbours_Å": {"Si–Si": 2.47, "Al–Si": 2.69, "Th–Si": 3.11}, "neighbours": {"Th": "6 Si at 3.11 Å, 4 Al (2 at 3.31 and 2 at 3.56 Å) and 5 Th (4 at 3.67 and 1 at 3.94 Å)", "Al": "4 Si at 2.69 Å and 8 Th (4 at 3.31 and 4 at 3.56 Å)", "Si": "1 Si at 2.47 Å, 2 Al at 2.69 Å and 6 Th at 3.11 Å"}, "lowest_mixture_of_other_formulas": [{"formula": "ThAlSi", "space_group": "I4_1md", "share_of_atoms": 0.6, "formation_energy_eV_per_atom": -0.597, "structure_is_by_analogy": true}, {"formula": "ThSi", "space_group": "Pnma", "share_of_atoms": 0.4, "formation_energy_eV_per_atom": -0.718, "structure_is_from": "the Materials Project"}], "energy_above_that_mixture_meV_per_atom": -16}, "structure": {"cell": {"a": 4.133, "b": 5.926, "c": 9.124}, "sites": [["Th", "4i", 0, 0, 0.2841], ["Al", "2b", 0, 0.5, 0.5], ["Si", "4g", 0, 0.2912, 0]], "relaxed_in": "r²SCAN", "before_relaxation": {"source": "a calculated one from the Alexandria database", "space_group": "Immm", "cell": {"a": 4.134, "b": 5.926, "c": 9.116}, "sites": [["Th", "4i", 0, 0, 0.2849], ["Al", "2b", 0, 0.5, 0.5], ["Si", "4g", 0, 0.2907, 0]]}}, "notes_on_the_results": {"notes": ["The relaxed crystal is itself among the listed phases, one from Alexandria.", "No lower state came from starting with parallel spins."]}, "run_times": {"relaxation_and_ground_state": ["The learned potential PET-MAD, first guess at the structure, which DFT may not use (5 atoms): 13 s on 4 vCPUs (AMD EPYC).", "Our DFT code, r²SCAN single point, 5 runs (5 atoms): from 6 s (288 k-points, light settings) to 19 s (864 k-points) on 4 vCPUs (Intel Xeon), summing to 61 s.", "Our DFT code, r²SCAN relaxation (5 atoms, 432 k-points, 6 steps): 15 s on 4 vCPUs (Intel Xeon 6975P-C).", "Our DFT code, r²SCAN relaxation (5 atoms, 864 k-points, 4 steps): 11 s on 16 vCPUs (AMD EPYC).", "Our DFT code, r²SCAN single point with band energies (5 atoms, 576 k-points, bands at 323 k-points): 14 s on 4 vCPUs (AMD EPYC 9R45).", "Our DFT code, r²SCAN single point with density of states (5 atoms, 256 k-points, 2,048-point k-mesh for the density of states): 12 s on 4 vCPUs (Intel Xeon).", "Our DFT code, r²SCAN+SOC single point with density of states (5 atoms, 256 k-points, 2,048-point k-mesh for the density of states): 15 s on 16 vCPUs (AMD EPYC).", "Together these used 15 vCPU-minutes."]}}